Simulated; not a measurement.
{"formula": "RbLiOsCl6", "space_group": "P312", "property": "relaxed structure and formation energy", "method": {"name": "r²SCAN+rVV10", "program": "dft"}, "notes": ["A learned potential took the relaxation's first steps, and DFT finished it. No distortion of lower symmetry was looked for, except any that an order of spins or orbitals brings, so the crystal may be unstable against one.", "The values with spin–orbit coupling rest on a further run, with no atom moved and the spins started along c. All the others leave it out.", "The hull is built from a list of measured and predicted phases of these elements, in the same method. Most of those were relaxed by a learned potential and then loosely by DFT, which in a few left the potential's cell as it was.", "In our tests the cohesive energies of 22 transition metals missed by 0.4 eV per atom on average, and a compound carries its elements' errors in proportion.", "The formation energy is relative to bcc Rb, bcc Li, hcp Os and Cl₂ molecules.", "Our list of phases has no other structure of this formula, so none was compared.", "Without a U, the gap in r²SCAN+rVV10 of a compound with moments on an open d shell can be several times too narrow.", "The magnetic orders were compared without spin–orbit coupling, which is strong on Os, and can change which is lowest.", "r²SCAN+rVV10 can choose the wrong magnetic order, or give one to a crystal that really has none."], "caution": "Some of these results are doubtful; see the notes after them.", "structure": {"cell": {"a": 6.305, "c": 7.25}, "sites": [["Rb", "1a", 0, 0, 0], ["Li", "1d", "1/3", "2/3", 0.5], ["Os", "1f", "2/3", "1/3", 0.5], ["Cl", "6l", 0.3756, 0.0208, 0.6871]], "relaxed_in": "r²SCAN+rVV10", "before_relaxation": {"source": "a calculated one from the Alexandria database", "space_group": "P312", "cell": {"a": 6.48, "c": 7.352}, "sites": [["Rb", "1a", 0, 0, 0], ["Li", "1d", "1/3", "2/3", 0.5], ["Os", "1f", "2/3", "1/3", 0.5], ["Cl", "6l", 0.3803, 0.0269, 0.6843]]}}, "values": {"formation_energy_eV_per_atom": -1.358, "energy_above_hull_meV_per_atom": 61, "cohesive_energy_eV_per_atom": 3.46, "band_gap_eV": 0.36, "gap_is_direct": false, "least_direct_gap_eV": 0.4, "density_g_per_cm3": 3.3, "volume_Å3_per_atom": 27.74, "magnetic_order": "ferromagnetic", "kind_of_order_is_decided_in_this_method": false, "net_moment_μB_per_formula_unit": 2.0, "formation_energy_with_spin_orbit_eV_per_atom": -1.366, "band_gap_with_spin_orbit_eV": 0.26, "dimensions_of_bonding": 3, "is_polar": false, "nearest_neighbours_Å": {"Os–Cl": 2.34, "Li–Cl": 2.51, "Rb–Cl": 3.23}, "neighbours": {"Rb": "6 Cl at 3.23 Å [RbCl₆ octahedron, angles 76 to 106°]", "Li": "6 Cl at 2.51 Å [LiCl₆ octahedron, angles 79 to 95°]", "Os": "6 Cl at 2.34 Å [OsCl₆ octahedron, angles 86 to 94°]", "Cl": "1 Os at 2.34 Å, 1 Li at 2.51 Å and 1 Rb at 3.23 Å"}, "shortest_distances_of_other_pairs_Å": {"Li–Os": 3.64}, "lowest_mixture_of_other_formulas": [{"formula": "RbOsCl6", "space_group": "C2/c", "share_of_atoms": 0.593, "formation_energy_eV_per_atom": -1.171, "structure_is_by_analogy": true}, {"formula": "LiCl", "space_group": "Fm-3m", "share_of_atoms": 0.222, "formation_energy_eV_per_atom": -2.126, "structure_is_from": "the Materials Project"}, {"formula": "Rb2OsCl6", "space_group": "I4/mmm", "share_of_atoms": 0.167, "formation_energy_eV_per_atom": -1.515, "structure_is_by_analogy": true}, {"formula": "Os", "share_of_atoms": 0.018}], "energy_above_that_mixture_meV_per_atom": 61}, "notes_on_the_results": {"notes": ["Another state ties with parallel spins, which are shown by convention.", "Through its 6 Cl, Li shares edges with 3 Os. Through its 6 Cl, Os shares edges with 3 Li. That count leaves out Rb.", "The magnetic order is undecided, since the lowest states are too close to rank with confidence.", "The band gap is indirect, from a point near k = (0.33, 0.33, 0.46) to M. Both edges of the gap belong to the minority spin. The least direct gap within one spin lies at a point near k = (0.33, 0.33, 0.4). Here k is in the reciprocal axes of the conventional cell.", "Spin–orbit coupling changes the gap by at most a third, and on average narrows the direct gaps by under a third of the least one, so the bands are taken not to be inverted by it.", "By the formula's charges, its Os has four 5d electrons, and in an octahedron spin–orbit coupling usually leaves such an ion with no moment (J = 0). So the real crystal may well have no moments on Os, and no order of them. In our tests K₂OsBr₆ and Ba₂YIrO₆ kept their moments even with the coupling, though both are really non-magnetic (Warzanowski et al., doi:10.1103/PhysRevB.108.125120, 2023; and Hammerath et al., arXiv:1707.06027, 2017)."], "on_the_method": {"known_error": "On compounds with a large volume per atom in our tests, it missed measured formation enthalpies by 0.06 eV per atom and volumes by 1.7% on average. Its competing phases and elements may have used any of our builds. Put on one zero, their energies agreed within 0.13 meV per atom in nine of ten, but about one magnetic run in fifty ended in another state."}}, "run_times": {"relaxation_and_ground_state": ["The learned potential PET-MAD, first guess at the structure, which DFT may not use (9 atoms): 16 s on 4 vCPUs (AMD EPYC).", "r²SCAN+rVV10 single point, 6 runs: from 8 s (9 atoms, 4×4×4 k-mesh, light settings) to 34 s (9 atoms, 192 k-points, spin-polarised) on 4 vCPUs (Intel Xeon), summing to 2.4 min.", "r²SCAN+rVV10 single point, 4 runs (spin-polarised): from 13 s (18 atoms, 32 k-points, light settings) to 17 s (36 atoms, 16 k-points, light settings) on 16 vCPUs (Intel Xeon), summing to 61 s.", "r²SCAN+rVV10 relaxation (9 atoms, 81 k-points, spin-polarised, 5 steps): 17 s on 16 vCPUs (Intel Xeon).", "r²SCAN+rVV10 single point with band energies, 3 runs (9 atoms, 192 k-points, spin-polarised): from 14 s (bands at 30 k-points) to 20 s (bands at 97 k-points) on 16 vCPUs (Intel Xeon), summing to 50 s.", "r²SCAN+rVV10 single point with band energies (9 atoms, 4×4×4 k-mesh, bands at 15 k-points, spin-polarised): 29 s on 4 vCPUs (Intel Xeon).", "r²SCAN+rVV10+SOC single point with band energies, 2 runs (9 atoms, 4×4×4 k-mesh): 13 s (bands at 15 k-points) and 28 s (with a search for the band edges over many further k-points) on 16 vCPUs (Intel Xeon).", "Together these used 58 vCPU-minutes."]}}